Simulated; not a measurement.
{"formula": "Cu2ScGaO4", "space_group": "P-3m1", "property": "point defect", "of": {"defect": "N on O's site", "site": ["O", "2d", "1/3", "2/3", 0.4154]}, "method": {"name": "r²SCAN supercell at one k-point, searched from several starting structures in PBEsol, corrected for its size, and set against HSE06's band edges", "program": "VASP 6.6.1, with our DFT code for the band edges and the permittivity, and pydefect 0.10.1 for the correction", "known_error": "Twenty-four acceptors' levels were 0.26 eV from measured ones on average, and mostly too deep, and localised holes were up to 0.8 eV too deep; formation energies were 0.5 eV off for Schottky and Frenkel pairs, nearly all in halides, and a like calculation of neutral oxygen vacancies was 0.8 eV off."}, "notes": ["Charges from +1 to −1 were calculated, in a supercell of 96 atoms whose images lie 10.7 Å apart. There, at one mean-value k-point, away from Γ, VASP relaxed nine defect structures with PBEsol, and then, with r²SCAN, the best at each charge that the defect held. A relaxation stops, often at its first step in the second functional, once it is predicted to gain under 4 meV more in the first or 8 meV in the second, and that gain is counted. One that runs out of steps may have up to 50 meV left. The size correction (after Kumagai and Oba) uses a static permittivity of 7.4 to 13.1 by axis. Of two sites it is on the one that is lowest at a charge of −1, by 0.87 eV in PBEsol. Its other charges were started only there, and on another site its levels may differ.", "N₂ and O₂ are taken as no richer than at 1000 K and 1 bar, and all else is at 0 K.", "The remaining notes are on the crystal's structure and ground state.", "r²SCAN binds monovalent Cu in oxides too weakly against divalent Cu and the metal, by about 0.1 eV for each Cu atom in our test against measurement. So it makes Cu₂O unstable against CuO and Cu, though the real one is stable.", "r²SCAN puts Cu's and Ag's filled d levels too high, so such a compound's gap is typically 0.8 to 1.5 eV too narrow, and can close."], "caution": "Some of these results are doubtful; see the notes after them.", "structure": {"cell": {"a": 3.092, "c": 11.411}, "sites": [["Cu", "2d", "1/3", "2/3", 0.2538], ["Sc", "1a", 0, 0, 0], ["Ga", "1b", 0, 0, 0.5], ["O", "2d", "1/3", "2/3", 0.0937], ["O", "2d", "1/3", "2/3", 0.4154]], "relaxed_in": "r²SCAN", "starting_structure": "a calculated one from the Open Quantum Materials Database"}, "values": {"host_band_gap_eV": 2.52, "stable_charges": [0, -1], "further_charges_may_be_stable": true, "transition_levels": [{"charges": "0/-1", "above_valence_band_eV": 0.59, "below_conduction_band_eV": 1.93, "kind": "hole localised at the defect"}], "formation_energy_with_fermi_level_at_valence_band_top_eV": {"0": 3.58, "-1": 4.16}, "formation_energy_with_fermi_level_in_mid_gap_eV": 2.9, "growth_for_these_energies": {"favours_the_defect": "most", "chemical_potentials_from_elements_at_0_K_eV": {"N": -1.03, "O": -1.54}, "in_equilibrium_with": ["the phases into which the crystal would decompose, in its place", "elemental Cu", "N₂ gas at 1000 K and 1 bar", "solid CuO from the Materials Project"]}, "unpaired_electrons": {"0": 1, "-1": 0}}, "ground_state": {"method": "r²SCAN", "program": "our DFT code", "energy_above_hull_meV_per_atom": 38, "magnetic_order": "none"}, "notes_on_the_results": {"notes": ["Aligned by the mean electrostatic potential, HSE06's valence-band top lies 0.76 eV below r²SCAN's, and its conduction-band bottom 0.35 eV above r²SCAN's, whose gap is 1.41 eV with the supercell's settings. Unless it is said below, a deep level stays put while those edges move, so its depth changes by that edge's shift.", "At the level (0/−1) the hole is localised on a single Cu (one with 1 N and 1 O neighbours). Its energy is taken from the orbital that it empties, in the distorted cell with that orbital filled, since r²SCAN would spread it out, and moves with the valence-band top from r²SCAN to HSE06. In our tests holes that spread this far over their neighbours came out 0.2 to 0.3 eV too deep in a cell of the usual size. It isn't known whether the defect can turn positive, since no starting structure put a second hole into the first one's distortion.", "At a charge of −1, it has 1 Cu at 1.82 Å and 3 Ga at 1.96 Å, where O had 1 Cu at 1.84 Å and 3 Ga at 2.03 Å. At a charge of 0 the defect has the localised hole. 33% of its orbital is on one Cu, with 26% in all on three more Cu, up to 5.4 Å away. The first Cu's bond to N, of 1.82 Å, shortens by 0.01 Å, and its bond to O, of 1.85 Å, hardly changes.", "These energies put the crystal 38 meV per atom above its competing phases of other formulas, so it is taken as level with them, which narrows the chemical potentials' range or fixes them.", "The following capture's numbers are only for information, and aren't settled, since the carrier is loosely trapped, and in GaN such a one's emission came out 0.8 eV too low. At a charge of 0 the defect can capture an electron from the conduction-band bottom, which frees 1.93 eV. The atoms then move, by 0.5 amu^½ Å in mass-weighted distance, and give 0.21 eV to phonons, so the emission peaks at 1.73 eV. Of that relaxation, 0.14 eV is the correction for the cell's size, mostly for the ions' polarisation beyond it. The motion and its forces are only those within the cell. They relax too little within the cell for the phonons' energy to be told from noise, but by a classical estimate the band is 0.24 eV wide at half its height at 300 K. As it came, that energy is 78 meV, for a Huang–Rhys factor of 2.6, which is only for information. The two states' parabolas cross 3.6 eV up, which is the classical barrier to capture without light. Any error in HSE06's gap passes into these energies.", "Only the nearest neighbours are listed, so longer bonds may be left out. HSE06 often makes so wide a gap too narrow, by a few tenths of an eV or, in the widest, by over 2 eV, so levels may lie further from one edge or both than is given, and one just inside the true gap may be missed. The edges' error also passes into the formation energies of charged states, and of those with a shallow or localised carrier."]}, "run_times": {"this_property": ["Our DFT code, r²SCAN single point (8 atoms, 144 k-points): 5 s on 4 vCPUs (AMD EPYC).", "Our DFT code, HSE06 single point with band energies (8 atoms, 225 k-points, bands at 3 k-points): 69 s on 16 vCPUs (AMD EPYC).", "Our DFT code, r²SCAN single point with band energies (8 atoms, 225 k-points, bands at 4 k-points): 9 s on 4 vCPUs (AMD EPYC).", "Our DFT code, r²SCAN DFPT Γ-point phonons, permittivity and Born charges with their ground state (8 atoms, 225 k-points, further k-points of its own for the field's response): 17 s on 16 vCPUs (AMD EPYC).", "pydefect, finite-size charge corrections, 12 runs: 2 to 3 s each on 4 vCPUs, summing to 28 s.", "Its runs, timed or not, include those on the perfect crystal, and any on an element, but not those behind its hull of competing phases."]}}